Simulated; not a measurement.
{"formula": "NdCrB4", "space_group": "Pbam", "property": "electric field gradients and quadrupole couplings", "method": {"name": "r²SCAN", "program": "our DFT code", "known_error": "In our tests on 74 crystals, none a known magnet or with a U, 83 quadrupole couplings lay typically 10% from the measured ones, but small ones can be far off, and in four salts with nearly degenerate d orbitals Fe's Mössbauer splittings were mostly 1.6 to 3 times too large."}, "notes": ["The gradients are for atoms at rest. Vzz is the tensor's principal value of largest size. A coupling is the size of eQVzz/h, for the isotope's tabulated quadrupole moment Q (Stone, IAEA, INDC(NDS)-0833, 2021). A site's number counts its element's sites in the structure's order.", "The gradients are those of the magnetic state, whose order, uneven filling of the orbitals or slight distortion can give a site a gradient or an asymmetry that the structure's symmetry forbids. Where it makes a site's atoms differ, the largest is given. An NQR line leaves out the hyperfine field of that order, which would split it.", "In our tests on five metals of lanthanides with 4f in the core, each relaxed in both codes, our DFT code's and VASP's gradients at atoms other than the lanthanide and Pt differed by up to a quarter, and small ones and their asymmetries by more.", "Any hyperfine field from the 4f moments of Nd is left out.", "The remaining notes are on the crystal's structure and ground state.", "Nd is calculated as trivalent, with its 4f electrons held in the core, so their moment and levels are left out. Its PAW file is pslibrary's, regenerated with an added f projector that was set by agreement with VASP.", "r²SCAN can give a metal moments that are too large, or that the real one lacks, and can choose the wrong order."], "caution": "Some of these results are doubtful; see the notes after them.", "structure": {"cell": {"a": 6.056, "b": 11.718, "c": 3.564}, "sites": [["Nd", "4g", 0.1221, 0.1516, 0], ["Cr", "4g", 0.1245, 0.4179, 0], ["B", "4h", 0.0252, 0.6882, 0.5], ["B", "4h", 0.1113, 0.5452, 0.5], ["B", "4h", 0.1419, 0.9672, 0.5], ["B", "4h", 0.2227, 0.8171, 0.5]], "relaxed_in": "r²SCAN", "starting_structure": "a calculated one from the Materials Project"}, "values": {"sites": {"Nd": {"Vzz_1e21_V_per_m2": null}, "Cr": {"Vzz_1e21_V_per_m2": 2.61, "asymmetry": 0.38, "isotope": "53Cr", "quadrupole_coupling_size_MHz": 9.48, "highest_NQR_line_MHz": 4.85}, "B1": {"Vzz_1e21_V_per_m2": 0.51, "asymmetry": 0.82, "Vzz_axis": "along c", "isotope": "11B", "quadrupole_coupling_size_MHz": 0.501, "highest_NQR_line_MHz": 0.277}, "B2": {"Vzz_1e21_V_per_m2": 0.77, "asymmetry": 0.14, "Vzz_axis": "along c", "isotope": "11B", "quadrupole_coupling_size_MHz": 0.751, "highest_NQR_line_MHz": 0.377}, "B3": {"Vzz_1e21_V_per_m2": 0.56, "asymmetry": 0.59, "Vzz_axis": "along c", "isotope": "11B", "quadrupole_coupling_size_MHz": 0.553, "highest_NQR_line_MHz": 0.292}, "B4": {"Vzz_1e21_V_per_m2": 0.18, "asymmetry": 0.75, "Vzz_axis": "along c", "isotope": "11B", "quadrupole_coupling_size_MHz": 0.172, "highest_NQR_line_MHz": 0.094}}}, "ground_state": {"method": "r²SCAN", "program": "our DFT code", "energy_above_hull_meV_per_atom": 0, "magnetic_order_without_4f_moments": "antiferromagnetic"}, "notes_on_the_results": {"notes": ["In 10²¹ V/m², Vzz comes out as −3.65 (asymmetry 0.99) at Nd. That isn't given as a value, since the 4f electrons are frozen as a round shell, which leaves out their own gradient.", "By Löwdin's projections, B1's p orbital along the axis of Vzz holds 0.85 electrons, and the two across it 0.85 each on average; B2's p orbital along the axis of Vzz holds 0.88 electrons, and the two across it 0.87 each on average; B3's p orbital along the axis of Vzz holds 0.85 electrons, and the two across it 0.85 each on average. These counts move charge from anions to cations, so they compare only between sites with like neighbours, and to about 0.03 electron. In our tests an imbalance of under 0.2 electron followed the gradient poorly.", "At Cr, a coarser mesh of k-points may change the gradient by up to a quarter, or by 0.04 × 10²¹ V/m² where it is small.", "Where the asymmetry is near 1, Vzz's sign and axis say little."]}, "run_times": {"this_property": ["Our DFT code, r²SCAN single point with electric field gradients, 2 runs (24 atoms, spin-polarised): 75 s (360 k-points) and 2.3 min (728 k-points) on 16 vCPUs (AMD EPYC).", "Our DFT code, r²SCAN single point (24 atoms, 360 k-points, spin-polarised): 2.2 min on 16 vCPUs (AMD EPYC).", "Together these used 92 vCPU-minutes."]}}